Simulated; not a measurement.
{"formula": "C12H12ClFN2O3", "space_group": "P-1", "property": "electric field gradients and quadrupole couplings", "method": {"name": "r²SCAN+rVV10", "program": "dft", "known_error": "In our tests on 74 crystals, 83 quadrupole couplings of various elements lay typically 10% from the measured ones, and within 25% four times in five, though small ones can be far off."}, "notes": ["The gradients are for atoms at rest. Vzz is the tensor's principal value of largest size. A coupling is the size of eQVzz/h, for the isotope's tabulated quadrupole moment Q (Stone, IAEA, INDC(NDS)-0833, 2021). A site's number counts its element's sites in the structure's order.", "Our tests had no ²H, and no ¹⁴N in a molecule. Where water or a CH₃, NH₃ or NH₄ group turns, a measured coupling is an average, and can be far smaller.", "The remaining notes are on the crystal's structure and ground state.", "In a crystal of molecules, the gap in r²SCAN+rVV10 was typically 35 to 45% narrower than by G₀W₀ in our tests."], "caution": "Some of these results are doubtful; see the notes after them.", "values": {"sites": {"C1": {"Vzz_1e21_V_per_m2": -2.42, "asymmetry": 0.49}, "C2": {"Vzz_1e21_V_per_m2": 5.16, "asymmetry": 0.1}, "C3": {"Vzz_1e21_V_per_m2": 2.45, "asymmetry": 0.43}, "C4": {"Vzz_1e21_V_per_m2": 4.38, "asymmetry": 0.85}, "C5": {"Vzz_1e21_V_per_m2": 4.25, "asymmetry": 0.04}, "C6": {"Vzz_1e21_V_per_m2": 2.9, "asymmetry": 0.96}, "C7": {"Vzz_1e21_V_per_m2": 0.67, "asymmetry": 0.1}, "C8": {"Vzz_1e21_V_per_m2": 2.81, "asymmetry": 0.09}, "C9": {"Vzz_1e21_V_per_m2": 0.94, "asymmetry": 0.32}, "C10": {"Vzz_1e21_V_per_m2": 4.71, "asymmetry": 0.17}, "C11": {"Vzz_1e21_V_per_m2": 2.41, "asymmetry": 0.32}, "C12": {"Vzz_1e21_V_per_m2": 3.23, "asymmetry": 0.21}, "H1": {"Vzz_1e21_V_per_m2": 2.88, "asymmetry": 0.05, "isotope": "2H", "quadrupole_coupling_size_MHz": 0.199, "highest_NQR_line_MHz": 0.152}, "H2": {"Vzz_1e21_V_per_m2": 2.7, "asymmetry": 0.08, "isotope": "2H", "quadrupole_coupling_size_MHz": 0.186, "highest_NQR_line_MHz": 0.143}, "H3": {"Vzz_1e21_V_per_m2": 2.81, "asymmetry": 0.03, "isotope": "2H", "quadrupole_coupling_size_MHz": 0.194, "highest_NQR_line_MHz": 0.147}, "H4": {"Vzz_1e21_V_per_m2": 2.69, "asymmetry": 0.07, "isotope": "2H", "quadrupole_coupling_size_MHz": 0.186, "highest_NQR_line_MHz": 0.143}, "H5": {"Vzz_1e21_V_per_m2": 2.88, "asymmetry": 0.16, "isotope": "2H", "quadrupole_coupling_size_MHz": 0.199, "highest_NQR_line_MHz": 0.157}, "H6": {"Vzz_1e21_V_per_m2": 2.8, "asymmetry": 0.04, "isotope": "2H", "quadrupole_coupling_size_MHz": 0.193, "highest_NQR_line_MHz": 0.147}, "H7": {"Vzz_1e21_V_per_m2": 2.82, "asymmetry": 0.02, "isotope": "2H", "quadrupole_coupling_size_MHz": 0.195, "highest_NQR_line_MHz": 0.148}, "H8": {"Vzz_1e21_V_per_m2": 2.75, "asymmetry": 0.06, "isotope": "2H", "quadrupole_coupling_size_MHz": 0.19, "highest_NQR_line_MHz": 0.145}, "H9": {"Vzz_1e21_V_per_m2": 2.65, "asymmetry": 0.07, "isotope": "2H", "quadrupole_coupling_size_MHz": 0.183, "highest_NQR_line_MHz": 0.141}, "H10": {"Vzz_1e21_V_per_m2": 2.87, "asymmetry": 0.06, "isotope": "2H", "quadrupole_coupling_size_MHz": 0.199, "highest_NQR_line_MHz": 0.152}, "H11": {"Vzz_1e21_V_per_m2": 2.79, "asymmetry": 0.02, "isotope": "2H", "quadrupole_coupling_size_MHz": 0.193, "highest_NQR_line_MHz": 0.146}, "H12": {"Vzz_1e21_V_per_m2": 2.87, "asymmetry": 0.05, "isotope": "2H", "quadrupole_coupling_size_MHz": 0.199, "highest_NQR_line_MHz": 0.152}, "O1": {"Vzz_1e21_V_per_m2": 15.1, "asymmetry": 0.25, "isotope": "17O", "quadrupole_coupling_size_MHz": 9.36, "highest_NQR_line_MHz": 2.78}, "O2": {"Vzz_1e21_V_per_m2": -18.3, "asymmetry": 0.25, "isotope": "17O", "quadrupole_coupling_size_MHz": 11.3, "highest_NQR_line_MHz": 3.35}, "O3": {"Vzz_1e21_V_per_m2": -14.2, "asymmetry": 0.22, "isotope": "17O", "quadrupole_coupling_size_MHz": 8.79, "highest_NQR_line_MHz": 2.61}, "N1": {"Vzz_1e21_V_per_m2": -5.99, "asymmetry": 0.95, "isotope": "14N", "quadrupole_coupling_size_MHz": 2.96, "highest_NQR_line_MHz": 2.93}, "N2": {"Vzz_1e21_V_per_m2": -12.5, "asymmetry": 0.1, "isotope": "14N", "quadrupole_coupling_size_MHz": 6.18, "highest_NQR_line_MHz": 4.79}, "Cl": {"Vzz_1e21_V_per_m2": 35.4, "asymmetry": 0.03, "Vzz_axis": "towards a neighbouring C", "isotope": "35Cl", "quadrupole_coupling_size_MHz": 69.9, "highest_NQR_line_MHz": 34.9}, "F": {"Vzz_1e21_V_per_m2": 27.3, "asymmetry": 0.13}}}, "structure": {"cell": {"a": 4.221, "b": 8.924, "c": 16.353, "alpha": 96.91, "beta": 91.2, "gamma": 98.24}, "sites": [["C", "2i", 0.002, 0.2201, 0.2327], ["C", "2i", 0.0984, 0.6718, 0.453], ["C", "2i", 0.1148, 0.7817, 0.8478], ["C", "2i", 0.1346, 0.8918, 0.721], ["C", "2i", 0.2051, 0.3759, 0.8034], ["C", "2i", 0.2402, 0.4603, 0.6571], ["C", "2i", 0.3241, 0.8195, 0.469], ["C", "2i", 0.363, 0.8931, 0.8799], ["C", "2i", 0.3569, 0.4703, 0.7432], ["C", "2i", 0.3719, 0.4043, 0.8887], ["C", "2i", 0.3831, 1.0032, 0.752], ["C", "2i", 0.4981, 1.0034, 0.8323], ["H", "2i", 0.0062, 0.6953, 0.8838], ["H", "2i", 0.1058, 0.3304, 0.507], ["H", "2i", 0.1994, 0.9165, 0.4621], ["H", "2i", 0.2161, 0.5731, 0.4605], ["H", "2i", 0.3369, 0.327, 0.3278], ["H", "2i", 0.304, 0.9107, 0.1435], ["H", "2i", 0.4243, 0.8325, 0.5319], ["H", "2i", 0.3976, 0.524, 0.9143], ["H", "2i", 0.3907, 0.6301, 0.1149], ["H", "2i", 0.455, 0.8926, 0.9423], ["H", "2i", 0.5204, 0.8217, 0.4265], ["H", "2i", 0.4849, 0.0884, 0.7142], ["O", "2i", 0.0196, 0.3414, 0.6322], ["O", "2i", 0.0377, 0.7156, 0.2116], ["O", "2i", 0.3446, 0.5547, 0.6114], ["N", "2i", 0.2533, 0.3281, 0.2685], ["N", "2i", 0.3998, 0.4275, 0.2256], ["Cl", "2i", 0.155, 0.2958, 0.9596], ["F", "2i", 0.0117, 0.8897, 0.6437]], "relaxed_in": "r²SCAN+rVV10", "starting_structure": "a measured one from the Crystallography Open Database"}, "ground_state": {"method": "r²SCAN+rVV10", "program": "dft", "energy_above_hull_meV_per_atom": 325, "magnetic_order": "none"}, "notes_on_the_results": {"notes": ["By Löwdin's projections, Cl's p orbital along the axis of Vzz holds 1.29 electrons, and the two across it 1.96 each on average. These counts move charge from anions to cations, so they compare only between sites with like neighbours, and to about 0.03 electron. In our tests such counts followed large changes of a gradient, but not always those of about 10%.", "Where the asymmetry is near 1, Vzz's sign and axis say little.", "The remaining notes are on the crystal's structure and ground state.", "Its volume ends 9% smaller than in the measured structure from which it began. The calculation leaves out thermal and zero-point expansion."]}, "run_times": {"this_property": ["r²SCAN+rVV10 single point with electric field gradients (62 atoms, 72 k-points): 33 s on 16 vCPUs (Intel Xeon).", "r²SCAN+rVV10 single point (62 atoms, 72 k-points): 55 s on 16 vCPUs (Intel Xeon).", "Together these used 23 vCPU-minutes."]}}